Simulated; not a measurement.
{"material": "amorphous SiO₂/largely crystalline HfO₂ with an oxide layer of 75% Lu and 25% Sn", "family": "dipole layers between amorphous silica and largely crystalline hafnia", "design": {"dopant": "Sn", "codopant": "Lu", "share": 75}, "added_cations_1e14_per_cm2": {"Lu": 5.44, "Sn": 1.81}, "method": "Learned potentials made this structure. NEP89 quenched the two films, and PET-MAD relaxed them, and then, with every mass set to 25 u, melted the middle of the stack at 5000 K, held it at 3200 K for 4.5 ps, cooled it to 1400 K in 9 ps and then to 100 K, and relaxed it. r²SCAN at 500 eV (PAW, Γ point, dipole correction) then relaxed it for up to 12 steps, towards 0.12 eV/Å. Atoms tagged 0 stayed where the potentials put them, and those tagged 2 moved as one body. The undoped stacks' and crystalline oxides' values were calculated beforehand in the DFT code, with the same PAW files. A threshold shift is the vacuum step of a blank, which is the same stack with a layer of HfO₂, less this stack's.", "check_against_measurements": "This method missed its check: for six elements, differences between mean shifts were 0.32 V off, where 0.25 was allowed and predicting no change gives 0.44. That supports a large change's direction, and not its size. The other quantities are unchecked. No measured shift was compared for Lu. No measured shift was compared for Sn.", "limits": "There is no silicon channel, gate metal or fixed charge, and the layer was put at the interface by hand. The potentials have no explicit long-range electrostatics. PET-MAD's energies favour large dipoles more than r²SCAN's do, so it probably exaggerates differences between layers. The slab's free faces can set its gap. The melt's height is fixed by an assumed volume for each oxide, which the added thickness mostly repeats.", "note": "This is one small glass. Its step scatters from glass to glass by 0.6 to 1.2 V, depending on the layer, so only the mean of many is a prediction. A state's shares are as the DFT code divides it among the atoms, and another division would give other shares.", "zero_of_the_shifts": "The blank only adds HfO₂ to HfO₂, which should shift nothing, yet its vacuum step lies 0.26 ± 0.05 V from that of the stack with no layer, for an unknown cause. So the zero of these shifts is unsure by about that much, and those from the blank were mostly more negative than the measured ones.", "threshold_shift_of_all_cells_V": {"mean": -0.332, "standard_error": 0.072, "cells": 120, "mean_from_the_stack_with_no_layer": -0.061}, "r2SCAN": {"vacuum_step_hafnia_less_silica_eV": -1.952, "slab_gap_eV": 2.233, "highest_filled_state_shares": {"O": 0.9, "Si": 0.04, "Hf": 0.0, "Lu": 0.05, "Sn": 0.0}, "lowest_empty_state_shares": {"O": 0.51, "Si": 0.0, "Hf": 0.07, "Lu": 0.01, "Sn": 0.4}, "threshold_shift_V": 0.292, "largest_force_left_eV_per_angstrom": 0.943, "dopants": {"Lu": {"effective_coordination_number": 4.79, "oxygen_bond_angstrom": 2.186, "share_of_its_oxygens_on_Si": 0.5, "share_of_its_oxygens_on_Hf": 0.65}, "Sn": {"effective_coordination_number": 5.68, "oxygen_bond_angstrom": 2.078, "share_of_its_oxygens_on_Si": 0.0, "share_of_its_oxygens_on_Hf": 1.0}}, "Si_O_Si_bridges": 41, "oxygens_on_one_Si": 14, "O_O_bonds": 0}, "structure_from_the_learned_potentials": {"cell_angstrom": [10.5, 10.5, 29.0], "elements": "O O O O O O Si O O O O Si O Si O O O O O O Si Si O O O Si O O Si Si O O Si O O O Si Si O O O Si O Si O Si O O O O O Si Si Si O O Si Si O Si O Si O Si O O O Si O O O Si O Hf Hf O O Hf O Hf Hf O O Hf O O Hf O O O O O Hf Hf Hf O O O O O O Hf O Hf O O O Hf O Hf O Hf Hf Hf O O Hf O O O O O O Hf O O O O O O O O Hf O O O Hf Hf O O Hf Hf O O O Lu O O Sn Lu O Lu O O O O O Lu Lu Sn O O Lu O O", "tags": "011100101001001010101011100101000010110010110100011001110010010011011101122211221122222221111111222122221222111221111121211112221121122121222111111111111111111111111", "positions_angstrom": [[5.513, 0.102, 5.487], [9.572, 0.537, 9.62], [10.053, 8.832, 11.582], [6.368, 6.852, 10.027], [1.048, 9.253, 6.25], [4.401, 6.578, 8.375], [4.294, 3.638, 9.648], [0.268, 1.223, 5.446], [3.281, 1.76, 13.51], [9.171, 1.807, 7.432], [7.974, 6.078, 5.317], [4.432, 2.476, 12.601], [6.774, 4.021, 6.296], [9.333, 6.546, 8.059], [8.429, 0.753, 11.786], [2.059, 8.61, 8.564], [8.009, 8.933, 10.138], [5.366, 3.629, 8.377], [9.419, 6.786, 9.656], [2.837, 3.448, 8.937], [5.164, 7.617, 9.317], [8.251, 4.642, 6.096], [4.336, 4.985, 10.557], [7.23, 4.559, 11.145], [2.051, 1.156, 15.86], [6.03, 10.327, 8.501], [4.247, 4.987, 6.333], [6.713, 0.537, 9.847], [10.263, 1.562, 8.584], [2.398, 8.455, 10.187], [8.074, 7.434, 7.504], [4.642, 2.486, 6.078], [9.298, 1.867, 5.812], [9.106, 3.44, 5.374], [1.63, 6.548, 17.836], [2.879, 0.58, 5.986], [1.916, 8.618, 14.799], [1.467, 5.882, 11.721], [4.71, 0.629, 7.96], [7.489, 8.835, 5.391], [4.397, 4.025, 13.024], [4.408, 0.924, 6.37], [1.56, 7.149, 10.706], [2.03, 2.15, 14.534], [7.22, 0.104, 7.447], [4.287, 5.388, 12.153], [5.75, 8.758, 8.264], [9.016, 5.047, 7.485], [2.831, 7.26, 6.43], [1.503, 1.907, 10.966], [2.098, 9.739, 11.046], [1.318, 0.357, 6.366], [1.547, 7.996, 7.156], [1.535, 3.171, 10.009], [0.23, 5.552, 12.686], [1.527, 4.57, 10.78], [7.268, 7.373, 6.071], [4.265, 6.544, 6.753], [8.133, 6.968, 11.91], [5.257, 3.793, 6.765], [1.049, 0.831, 7.903], [6.869, 6.098, 11.384], [5.643, 7.14, 6.111], [7.098, 10.354, 5.835], [4.63, 2.505, 10.9], [4.043, 8.223, 10.298], [0.276, 7.023, 7.439], [8.225, 10.492, 10.387], [5.615, 6.263, 12.445], [0.175, 3.027, 9.103], [8.124, 0.929, 5.174], [9.035, 7.855, 10.87], [0.388, 7.834, 19.532], [0.461, 1.925, 23.396], [0.462, 7.18, 23.394], [5.714, 3.078, 23.817], [0.675, 2.084, 13.667], [7.327, 1.52, 14.693], [9.216, 8.329, 23.819], [9.213, 9.764, 22.29], [10.413, 10.381, 15.981], [0.826, 9.766, 14.221], [2.207, 8.327, 23.82], [7.461, 7.181, 23.399], [7.461, 0.675, 21.809], [3.961, 0.675, 21.807], [2.212, 4.514, 22.297], [5.712, 8.329, 23.826], [9.212, 5.887, 23.767], [5.716, 6.386, 18.471], [2.001, 1.884, 18.994], [3.905, 4.271, 17.985], [5.644, 8.437, 18.562], [9.171, 8.501, 18.565], [7.495, 5.726, 19.525], [7.498, 4.198, 18.144], [7.465, 3.402, 22.003], [3.962, 5.926, 21.812], [0.465, 5.918, 21.814], [2.121, 3.572, 15.349], [0.463, 3.392, 22.005], [3.961, 7.177, 23.398], [5.709, 0.637, 23.764], [2.211, 9.762, 22.289], [2.195, 4.921, 20.158], [0.462, 8.642, 21.996], [2.215, 5.885, 23.769], [5.713, 4.518, 22.293], [7.499, 7.743, 19.471], [2.07, 8.549, 18.482], [6.94, 2.548, 16.327], [5.711, 9.766, 22.295], [9.216, 4.516, 22.296], [7.523, 0.654, 19.639], [8.26, 2.895, 13.458], [9.219, 9.978, 20.212], [5.721, 3.188, 17.817], [5.729, 9.922, 20.148], [2.21, 3.074, 23.825], [9.849, 1.816, 16.384], [3.962, 3.4, 22.008], [9.591, 8.466, 16.547], [3.403, 9.019, 14.421], [4.045, 5.658, 19.555], [2.094, 9.984, 20.132], [9.211, 0.635, 23.763], [3.963, 8.649, 22.01], [0.461, 0.668, 21.811], [5.946, 1.93, 19.292], [9.284, 4.81, 20.215], [7.461, 5.928, 21.815], [5.721, 4.651, 20.206], [9.254, 3.402, 17.347], [9.212, 3.077, 23.822], [5.71, 5.887, 23.767], [0.575, 4.012, 17.99], [7.462, 1.931, 23.392], [0.383, 0.849, 19.67], [7.461, 8.649, 22.008], [2.21, 0.632, 23.761], [3.961, 1.927, 23.393], [2.409, 3.002, 17.317], [0.26, 10.119, 18.11], [9.158, 1.893, 19.134], [2.887, 6.04, 12.542], [3.929, 0.776, 19.541], [9.562, 4.654, 15.745], [8.596, 0.002, 15.005], [6.988, 8.771, 15.018], [0.107, 6.503, 16.285], [5.61, 8.608, 16.617], [0.585, 0.181, 12.036], [5.869, 1.874, 13.039], [3.868, 9.757, 18.113], [9.254, 6.352, 18.204], [1.298, 7.158, 14.732], [1.851, 9.026, 16.461], [7.237, 2.561, 11.604], [4.071, 10.263, 15.993], [0.46, 5.722, 19.412], [5.926, 0.114, 14.956], [3.706, 7.611, 19.333], [10.065, 3.934, 13.815], [7.542, 9.893, 18.148], [4.195, 1.875, 17.253]]}, "structure_after_r2SCAN": {"cell_angstrom": [10.5, 10.5, 29.0], "elements": "O O O O O O Si O O O O Si O Si O O O O O O Si Si O O O Si O O Si Si O O Si O O O Si Si O O O Si O Si O Si O O O O O Si Si Si O O Si Si O Si O Si O Si O O O Si O O O Si O Hf Hf O O Hf O Hf Hf O O Hf O O Hf O O O O O Hf Hf Hf O O O O O O Hf O Hf O O O Hf O Hf O Hf Hf Hf O O Hf O O O O O O Hf O O O O O O O O Hf O O O Hf Hf O O Hf Hf O O O Lu O O Sn Lu O Lu O O O O O Lu Lu Sn O O Lu O O", "tags": "011100101001001010101011100101000010110010110100011001110010010011011101122211221122222221111111222122221222111221111121211112221121122121222111111111111111111111111", "positions_angstrom": [[5.513, 0.102, 5.487], [9.512, 0.652, 9.724], [10.089, 8.758, 11.495], [6.412, 6.859, 9.987], [1.048, 9.253, 6.25], [4.401, 6.578, 8.375], [4.301, 3.659, 9.601], [0.268, 1.223, 5.446], [3.596, 1.601, 13.344], [9.171, 1.807, 7.432], [7.974, 6.078, 5.317], [4.636, 2.482, 12.425], [6.774, 4.021, 6.296], [9.333, 6.546, 8.059], [8.273, 0.633, 11.88], [2.059, 8.61, 8.564], [8.027, 8.896, 10.107], [5.366, 3.629, 8.377], [9.41, 6.711, 9.662], [2.837, 3.448, 8.937], [5.2, 7.604, 9.288], [8.251, 4.642, 6.096], [4.32, 4.988, 10.513], [7.203, 4.602, 10.976], [2.218, 1.125, 15.533], [6.03, 10.327, 8.501], [4.247, 4.987, 6.333], [6.721, 0.534, 9.843], [10.263, 1.562, 8.584], [2.477, 8.314, 10.119], [8.074, 7.434, 7.504], [4.642, 2.486, 6.078], [9.298, 1.867, 5.812], [9.106, 3.44, 5.374], [1.881, 6.547, 17.289], [2.879, 0.58, 5.986], [2.234, 8.584, 14.363], [1.523, 5.858, 11.627], [4.71, 0.629, 7.96], [7.489, 8.835, 5.391], [4.405, 3.976, 12.934], [4.408, 0.924, 6.37], [1.686, 6.903, 10.417], [2.228, 2.047, 14.161], [7.22, 0.104, 7.447], [4.317, 5.367, 12.102], [5.75, 8.758, 8.264], [9.016, 5.047, 7.485], [2.831, 7.26, 6.43], [1.661, 1.69, 10.73], [2.179, 9.492, 11.112], [1.318, 0.357, 6.366], [1.547, 7.996, 7.156], [1.585, 3.071, 9.984], [0.192, 5.831, 12.526], [1.51, 4.268, 11.103], [7.268, 7.373, 6.071], [4.265, 6.544, 6.753], [8.121, 6.973, 11.919], [5.257, 3.793, 6.765], [1.049, 0.831, 7.903], [6.872, 6.116, 11.343], [5.643, 7.14, 6.111], [7.098, 10.354, 5.835], [4.726, 2.501, 10.76], [4.106, 8.159, 10.311], [0.276, 7.023, 7.439], [8.189, 10.433, 10.446], [5.646, 6.215, 12.424], [0.171, 3.027, 9.147], [8.124, 0.929, 5.174], [9.038, 7.795, 10.838], [0.691, 7.839, 18.996], [0.766, 1.932, 22.779], [0.767, 7.186, 22.778], [6.019, 3.085, 23.201], [0.878, 1.851, 13.331], [7.758, 1.587, 14.069], [9.52, 8.336, 23.202], [9.518, 9.771, 21.674], [10.833, 10.482, 15.505], [1.128, 9.702, 13.818], [2.512, 8.334, 23.204], [7.766, 7.188, 22.782], [7.766, 0.682, 21.193], [4.266, 0.682, 21.191], [2.517, 4.52, 21.681], [6.017, 8.336, 23.21], [9.517, 5.894, 23.151], [5.991, 6.347, 17.921], [2.297, 1.902, 18.456], [4.197, 4.314, 17.379], [5.847, 8.362, 18.045], [9.497, 8.487, 18.083], [7.776, 5.741, 18.951], [7.774, 4.223, 17.564], [7.77, 3.408, 21.386], [4.267, 5.933, 21.196], [0.77, 5.925, 21.198], [2.235, 3.524, 14.85], [0.768, 3.399, 21.388], [4.266, 7.184, 22.782], [6.014, 0.644, 23.148], [2.516, 9.769, 21.672], [2.493, 4.867, 19.543], [0.767, 8.649, 21.379], [2.52, 5.892, 23.152], [6.018, 4.525, 21.676], [7.755, 7.793, 18.839], [2.368, 8.518, 17.933], [7.185, 2.621, 15.657], [6.016, 9.773, 21.678], [9.52, 4.523, 21.68], [7.824, 0.711, 19.052], [8.614, 2.993, 12.873], [9.485, 9.976, 19.606], [6.013, 3.237, 17.161], [6.068, 9.921, 19.492], [2.515, 3.081, 23.209], [9.997, 1.833, 15.816], [4.267, 3.407, 21.392], [9.656, 8.453, 15.969], [3.716, 9.029, 14.043], [4.342, 5.621, 19.0], [2.409, 9.985, 19.496], [9.516, 0.642, 23.146], [4.268, 8.656, 21.393], [0.766, 0.675, 21.194], [6.277, 1.934, 18.62], [9.568, 4.786, 19.589], [7.766, 5.934, 21.198], [6.02, 4.61, 19.596], [9.524, 3.417, 16.847], [9.517, 3.084, 23.206], [6.015, 5.894, 23.15], [0.854, 4.017, 17.448], [7.767, 1.938, 22.775], [0.697, 0.862, 19.106], [7.766, 8.656, 21.391], [2.515, 0.639, 23.144], [4.266, 1.934, 22.777], [2.666, 3.089, 16.831], [0.49, 10.11, 17.56], [9.467, 1.911, 18.591], [2.919, 6.02, 12.461], [4.253, 0.789, 18.894], [9.842, 4.606, 15.223], [8.986, -0.055, 14.494], [7.723, 9.304, 15.508], [0.32, 6.452, 15.707], [6.084, 8.411, 16.072], [0.661, 0.084, 11.802], [6.137, 2.03, 12.782], [4.219, 9.713, 17.45], [9.551, 6.388, 17.665], [1.666, 7.119, 14.332], [2.017, 9.001, 15.994], [7.362, 2.619, 11.113], [4.419, 10.427, 15.39], [0.756, 5.714, 18.873], [6.4, 0.133, 14.634], [3.99, 7.587, 18.773], [10.444, 3.89, 13.304], [7.96, 10.032, 17.401], [4.449, 1.905, 16.693]]}, "run_times": ["melt and quench of 2 cells with the learned potential PET-MAD, 64 runs (165 atoms): 3,863 to 7,156 s each on 4 vCPUs (AMD EPYC).", "r²SCAN relaxation, 128 runs (165 atoms): 141 to 1,082 s each on 16 vCPUs (AMD EPYC, Intel Xeon).", "HSE06 single point, 4 runs (165 atoms): 471 to 678 s each on 16 vCPUs (AMD EPYC)."]}